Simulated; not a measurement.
{"formula": "Be2SeS", "space_group": "P-4m2", "property": "Pockels effect", "method": {"name": "r²SCAN perturbation theory for χ⁽²⁾, the Raman tensors, the Born charges and the vibrations at Γ, in a clamped cell at 0 K and at low optical frequency", "program": "The DFT code for χ⁽²⁾, the Raman tensors and the refractive indices for the vibrations, the Born charges and the clamped permittivity for the crystal's structure, with our own scripts for combining those by Veithen, Gonze and Ghosez's formula", "known_error": "In our tests on ten bulk crystals with gaps over 1.5 eV in r²SCAN, a main entry was typically 16% from the measured one and 0.6 to 1.3 times it, but three or four times off against films of AlN and GaN, and other entries were rougher."}, "notes": ["r is in Voigt's notation, with x, y and z along a, b and c. Symmetry gives the entries that aren't listed, and all change sign in the inverted crystal.", "Each largest value is over all polarisations of the light and directions of the field. The field's sense, which isn't given, is the one that makes r positive, and its parts' signs follow that.", "A field E changes the refractive index n by −n³rE/2.", "The remaining notes are on the crystal's structure and ground state.", "The gap in r²SCAN is typically 20 to 30% too narrow, by our tests."], "caution": "The crystal's structure or ground state is in some doubt; see the notes after the results.", "values": {"largest_r_pm_per_V": 0.3, "largest_n3r_pm_per_V": 3.61, "largest_n3r_over_the_permittivity_along_the_field_pm_per_V": 0.49, "of_the_largest_r": {"light_polarised": "at θ = 55° from z and φ = 0° from x", "field": "at θ = 54° from z and φ = 0° from x", "electrons_part_pm_per_V": -0.55, "ions_part_pm_per_V": 0.85, "clamped_permittivity_along_the_field": 7.32, "vibrations_that_give_most": [{"frequency_cm-1": 528, "part_pm_per_V": 0.57, "kinetic_energy": "84% on Be and 11% on S"}, {"frequency_cm-1": 530, "part_pm_per_V": 0.28, "kinetic_energy": "82% on Be and 15% on S"}]}, "r_pm_per_V": {"r13": 0.26, "r51": 0.26}, "electrons_parts_pm_per_V": {"r13": -0.47, "r51": -0.47}, "ions_parts_pm_per_V": {"r13": 0.73, "r51": 0.73}, "refractive_indices_for_light_polarised": {"across c": 2.297, "along c": 2.298}}, "structure": {"cell": {"a": 3.547, "c": 5.013}, "sites": [["Be", "2g", 0, 0.5, 0.2634], ["Se", "1a", 0, 0, 0], ["S", "1c", 0.5, 0.5, 0.5]], "relaxed_in": "r²SCAN", "starting_structure": "a calculated one, made by putting other elements into a structure from the Materials Project or the Crystallography Open Database and relaxing it with the learned potential PET-OMat"}, "ground_state": {"method": "r²SCAN", "program": "dft", "energy_above_hull_meV_per_atom": 16, "magnetic_order": "none"}, "notes_on_the_results": {"notes": ["The electrons' response keeps r²SCAN's own gap, which is about 3.2 eV on its k-mesh, though a mesh can miss the band edges. The cell is clamped, as above its acoustic resonances, so the part that a piezoelectric strain adds is left out.", "The product n³r is largest for about the same light and field as r.", "The ratio of n³r to the clamped permittivity along the field is largest for about the same light and field as r.", "The structure was relaxed with older ones. The vibrations and the Born charges have the older ones too.", "The remaining notes are on the crystal's structure and ground state.", "Another structure of this formula, one from Alexandria in space group I-42d, lies 6 meV per atom below the crystal."]}, "run_times": {"this_property": ["r²SCAN DFPT Γ-point phonons, permittivity and Born charges with their ground state (4 atoms, 150 k-points, further k-points of its own for the field's response): 19 s on 4 vCPUs (Intel Xeon 6975P-C).", "r²SCAN DFPT Raman tensors and χ⁽²⁾ with their ground state (4 atoms, 75 k-points, further k-points of its own for the field's response): 40 s on 16 vCPUs (Intel Xeon).", "Together these used 12 vCPU-minutes."]}}